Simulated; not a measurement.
{"series": "Exchange of hydroxide, oxide or water for C₆H₅NO₂, to give M(IV) with 1 × picolinate, at a net charge of −1", "what_changes": "the element M", "about": "These values are gathered from the members' own records, and the series may have further members that aren't given here. A pair of members is compared in the methods that have both. The methods disagree on it if two put it in opposite orders, each by more than any stated margin, and it's otherwise too close to tell if one is within that margin. Signs are counted likewise. A percentage is null where the mean size is within the margin. Agreement between methods doesn't show that they're right.", "quantities": [{"quantity": "log₁₀ K of exchange, with 12 outer waters", "methods_and_checks": ["Single points in def2-TZVPD and SMD water, with any CCSD(T) in a local approximation (DLPNO) and near its basis limit, on B3LYP-D4's structures and vibrations of the lowest forms that a learned potential proposed, at 25 °C. Any CCSD(T) has ωB97M-V's outer waters. All methods share their arrangements, which scatter by about 6 kJ/mol a solute, so small differences between members may be chance. We found too few measured constants of this sort to check it. As a rough guide, this is the check of our binding constants. Against 553 binding constants that were measured, or follow from measured constants, ωB97M-V's values with 12 outer waters were 2.5 powers of ten off on average (50% of their mean size), with a mean error of +1.8."], "members": [{"member": "Si", "note": "[SiO(OH)₃]⁻ + C₆H₅NO₂ ⇌ [Si(C₆H₄NO₂)(OH)₄]⁻.", "ωB97M-V": -1.1, "PBE0-D3(BJ)": -4.0, "r²SCAN-D4": -3.8, "CCSD(T)": -1.5}, {"member": "Ge", "note": "[Ge(OH)₅]⁻ + C₆H₅NO₂ ⇌ [Ge(C₆H₄NO₂)(OH)₄]⁻ + H₂O.", "ωB97M-V": 7.0, "PBE0-D3(BJ)": 5.9, "r²SCAN-D4": 5.8, "CCSD(T)": 5.8}], "agreement": {"margin": 0.5, "all methods": {"on_each_member's_sign": {"agree": 2, "disagree": 0}, "on_each_pair's_order": {"agree": 1, "disagree": 0}}, "PBE0-D3(BJ) against ωB97M-V": {"on_each_member's_sign": {"agree": 2, "disagree": 0}, "on_each_pair's_order": {"agree": 1, "disagree": 0}, "mean_difference": -2.0, "mean_absolute_difference_as_percent_of_the_mean_size": 49.4, "mean_absolute_difference_in_changes_between_members_as_percent_of_their_mean_size": 22.2}, "r²SCAN-D4 against ωB97M-V": {"on_each_member's_sign": {"agree": 2, "disagree": 0}, "on_each_pair's_order": {"agree": 1, "disagree": 0}, "mean_difference": -1.95, "mean_absolute_difference_as_percent_of_the_mean_size": 48.1, "mean_absolute_difference_in_changes_between_members_as_percent_of_their_mean_size": 18.5}, "CCSD(T) against ωB97M-V": {"on_each_member's_sign": {"agree": 2, "disagree": 0}, "on_each_pair's_order": {"agree": 1, "disagree": 0}, "mean_difference": -0.8, "mean_absolute_difference_as_percent_of_the_mean_size": 19.8, "mean_absolute_difference_in_changes_between_members_as_percent_of_their_mean_size": 9.9}}}, {"quantity": "log₁₀ K of exchange, with no outer waters", "methods_and_checks": ["Single points in def2-TZVPD and SMD water, with any CCSD(T) in a local approximation (DLPNO) and near its basis limit, on B3LYP-D4's structures and vibrations of the lowest forms that a learned potential proposed, at 25 °C. Each species' form was chosen by ωB97M-V, allowing for outer waters, and so needn't be its lowest without them, or in another method. We found too few measured constants of this sort to check it. As a rough guide, this is the check of our binding constants. Against 553 binding constants that were measured, or follow from measured constants, ωB97M-V's values with no outer waters were 9.3 powers of ten off on average (185% of their mean size), with a mean error of +9.3."], "members": [{"member": "Si", "note": "[SiO(OH)₃]⁻ + C₆H₅NO₂ ⇌ [Si(C₆H₄NO₂)(OH)₄]⁻.", "ωB97M-V": -1.8, "PBE0-D3(BJ)": -3.0, "r²SCAN-D4": -2.4, "LC-ωPBE-D3(BJ)": -2.1, "CCSD(T)": -2.3}, {"member": "Ge", "note": "[Ge(OH)₅]⁻ + C₆H₅NO₂ ⇌ [Ge(C₆H₄NO₂)(OH)₄]⁻ + H₂O.", "ωB97M-V": 5.1, "PBE0-D3(BJ)": 4.2, "r²SCAN-D4": 4.5, "LC-ωPBE-D3(BJ)": 4.6, "CCSD(T)": 4.0}], "agreement": {"margin": 0.5, "all methods": {"on_each_member's_sign": {"agree": 2, "disagree": 0}, "on_each_pair's_order": {"agree": 1, "disagree": 0}}, "PBE0-D3(BJ) against ωB97M-V": {"on_each_member's_sign": {"agree": 2, "disagree": 0}, "on_each_pair's_order": {"agree": 1, "disagree": 0}, "mean_difference": -1.05, "mean_absolute_difference_as_percent_of_the_mean_size": 30.4, "mean_absolute_difference_in_changes_between_members_as_percent_of_their_mean_size": 4.3}, "r²SCAN-D4 against ωB97M-V": {"on_each_member's_sign": {"agree": 2, "disagree": 0}, "on_each_pair's_order": {"agree": 1, "disagree": 0}, "mean_difference": -0.6, "mean_absolute_difference_as_percent_of_the_mean_size": 17.4, "mean_absolute_difference_in_changes_between_members_as_percent_of_their_mean_size": 0.0}, "LC-ωPBE-D3(BJ) against ωB97M-V": {"on_each_member's_sign": {"agree": 2, "disagree": 0}, "on_each_pair's_order": {"agree": 1, "disagree": 0}, "mean_difference": -0.4, "mean_absolute_difference_as_percent_of_the_mean_size": 11.6, "mean_absolute_difference_in_changes_between_members_as_percent_of_their_mean_size": 2.9}, "CCSD(T) against ωB97M-V": {"on_each_member's_sign": {"agree": 2, "disagree": 0}, "on_each_pair's_order": {"agree": 1, "disagree": 0}, "mean_difference": -0.8, "mean_absolute_difference_as_percent_of_the_mean_size": 23.2, "mean_absolute_difference_in_changes_between_members_as_percent_of_their_mean_size": 8.7}}}, {"quantity": "the product's shortest bond from the centre to that ligand, in Å", "methods_and_checks": ["B3LYP-D4 in C-PCM water, with no outer waters. Each species' form was chosen by ωB97M-V, allowing for outer waters, and so needn't be its lowest without them, or in another method."], "members": [{"member": "Si", "note": "In [Si(C₆H₄NO₂)(OH)₄]⁻.", "B3LYP-D4": 1.913}, {"member": "Ge", "note": "In [Ge(C₆H₄NO₂)(OH)₄]⁻.", "B3LYP-D4": 2.043}]}]}